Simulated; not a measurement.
{"material": "amorphous As₅Te₅₈S₃₇", "nominal_atomic_percent": {"As": 5.0, "S": 37.0, "Te": 58.0}, "how_its_cells_were_made": "A learned potential (a NEP) cooled 6 melts of about 100 atoms (starting temperature 1200 K) at 0.7 K/ps, under 0.3 GPa, and another, PET-MAD, annealed them. VASP, in r²SCAN+rVV10 without spin, then relaxed each glass's atoms and volume at 0 K. The melts were cooled under a load, which was chosen to bring six trial glasses near their measured densities. So fast a quench leaves more disorder than a real glass has, and the composition may really crystallise or unmix.", "cell": "Number 1 of 5. One cell's values scatter about the glass's.", "atoms_in_the_cell": {"As": 4, "S": 37, "Te": 58}, "structure": {"method": "A learned potential's quench, last relaxed in r²SCAN+rVV10 by our DFT code.", "cubic_cell_side_angstrom": 14.779, "positions_angstrom": {"As": [[9.06, 0.38, 11.61], [12.87, 14.07, 10.3], [2.96, 9.77, 4.76], [7.32, 13.77, 14.34]], "S": [[9.24, 13.43, 10.09], [12.75, 12.57, 4.34], [2.93, 11.34, 0.03], [9.04, 5.07, 13.36], [8.48, 4.04, 0.23], [7.66, 0.98, 0.8], [0.07, 12.87, 10.51], [0.22, 9.18, 10.73], [6.83, 14.58, 7.97], [5.06, 13.6, 14.61], [3.37, 10.4, 6.94], [0.65, 10.08, 5.06], [3.43, 13.33, 4.72], [8.83, 14.2, 8.23], [0.08, 4.68, 10.79], [6.88, 13.24, 3.02], [11.69, 0.83, 5.69], [13.73, 1.37, 10.58], [10.9, 1.56, 3.99], [9.19, 6.69, 1.63], [6.91, 14.64, 12.3], [0.93, 13.34, 12.29], [10.32, 13.43, 1.85], [10.15, 14.29, 13.36], [7.67, 2.34, 14.02], [3.18, 7.64, 5.22], [1.71, 10.04, 1.01], [6.48, 9.74, 4.4], [13.17, 10.49, 7.93], [4.0, 8.28, 10.6], [11.97, 2.2, 11.22], [13.1, 13.88, 8.08], [14.35, 5.96, 12.3], [9.71, 8.59, 1.16], [11.86, 8.96, 12.79], [12.76, 8.9, 6.78], [2.82, 4.79, 13.07]], "Te": [[3.4, 7.97, 0.98], [0.98, 6.68, 7.34], [6.49, 7.78, 7.54], [7.48, 9.77, 0.96], [0.12, 1.31, 4.24], [12.15, 11.86, 2.08], [3.79, 9.92, 12.74], [3.32, 11.85, 10.73], [10.24, 9.65, 6.1], [8.39, 10.59, 12.52], [10.38, 6.96, 7.72], [12.29, 7.52, 3.85], [14.32, 9.23, 3.08], [13.06, 4.89, 3.2], [13.69, 5.57, 8.79], [4.9, 3.69, 13.75], [8.37, 2.66, 5.81], [3.09, 1.93, 9.72], [12.91, 1.44, 2.4], [6.64, 2.29, 7.91], [0.96, 14.64, 0.73], [3.31, 4.97, 10.62], [6.42, 7.68, 14.03], [0.3, 13.21, 4.48], [2.52, 14.18, 8.28], [1.6, 4.05, 6.68], [6.71, 3.3, 3.54], [5.43, 5.24, 8.21], [5.83, 11.69, 9.76], [4.43, 12.6, 6.87], [10.89, 7.93, 10.63], [12.84, 2.76, 6.79], [14.44, 5.57, 0.94], [3.57, 1.15, 12.34], [2.83, 3.99, 2.59], [3.93, 4.18, 5.16], [1.61, 6.54, 2.78], [4.99, 12.03, 1.69], [11.39, 12.12, 7.47], [1.34, 1.99, 13.88], [11.53, 5.25, 13.4], [10.41, 2.52, 8.2], [7.51, 10.51, 6.47], [9.7, 4.89, 9.46], [12.18, 2.66, 13.66], [6.21, 7.29, 4.4], [3.63, 0.99, 5.3], [5.4, 5.8, 1.01], [9.49, 10.23, 9.98], [10.7, 11.82, 13.31], [6.24, 8.76, 10.2], [4.94, 1.26, 2.81], [8.83, 11.84, 2.97], [14.19, 12.66, 14.13], [8.86, 6.42, 4.03], [1.14, 7.88, 12.5], [6.05, 4.69, 11.02], [13.21, 10.61, 11.62]]}}, "density": {"method": "The volume that VASP's r²SCAN+rVV10 gave after the learned potential's quench.", "known_error": "It was about 4% under the measured density in 32 chalcogenide glasses and films.", "g_per_cm3": 4.57}, "thermal_conductivity": {"method": "Calculated by the harmonic theory of Allen and Feldman, in r²SCAN+rVV10 without spin, by our plane-wave PAW DFT code. That relaxed the cell's atoms again at its volume, to 0.003 eV/Å, and found its force constants by perturbation theory, at 300 eV and Γ. They were interpolated to 4×4×4 wavevectors, with the long-ranged forces of the Born charges. A mode's diffusivity sums its couplings to the others by the heat flux, and we gave that sum's delta function a Gaussian's standard deviation of 0.35 meV, which is four spacings of the lower half of the modes. The modes have Bose–Einstein statistics, and the structure is frozen at every temperature. Anharmonicity, the long free paths of sound waves, any electrons' heat and a film's interfaces are left out.", "known_error": "It usually reads low, and it failed its check on changes. For about 35 chalcogenide glasses and films at room temperature, it gave a median of about 0.75 of the measured value, and 0.6 to 1.15 for eight in ten. Most bulk selenides read about 0.7, as did Ge₂Sb₂Te₅, the best-measured film, while one laboratory's films and two Te-rich glasses mostly read high. It followed the changes among bulk Ge–Ga–Se glasses, but among like tellurides it did worse than assuming none. Other temperatures are unchecked, and many such glasses soften or crystallise below 600 K.", "cautions": ["Some of these results are doubtful; see the notes after them."], "at_300_k_w_per_m_k": 0.144, "along_x_y_and_z_at_300_k_w_per_m_k": [0.137, 0.168, 0.128], "by_temperature_w_per_m_k": {"100 K": 0.135, "150 K": 0.14, "200 K": 0.143, "250 K": 0.144, "300 K": 0.144, "400 K": 0.145, "500 K": 0.145, "600 K": 0.145}, "notes_on_the_results": {"cautions": ["In this cell, some interpolated modes away from Γ are imaginary, and are left out."]}}, "dielectric_response": {"method": "Perturbation theory in r²SCAN+rVV10 by our DFT code, on one shifted k-point, with the ions' part from the harmonic modes at Γ. One soft mode can dominate that part in a cell.", "known_error": "These weren't checked against measurements, and defect levels in a quenched cell's gap can inflate them. In 99 chalcogenide cells the electronic constant was a median 6% above that of a method in VASP, and the static one 9%. In this cell, the program warned that the k-points may be too few for this response.", "electronic_dielectric_constant": 12.7, "static_dielectric_constant": 25.1, "mean_born_charges_e": {"As": 2.15, "S": -1.21, "Te": 0.62}}, "notes_on_the_results": {"remarks": ["One melt gave no relaxation. The relaxation stalled."]}, "run_times": ["r²SCAN+rVV10 relaxation, perturbation theory with a field and Allen–Feldman sums in our DFT code (99 atoms): 1,097 s on 16 vCPUs (AMD EPYC)."]}